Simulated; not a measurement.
{"formula": "InAs", "space_group": "P6_3mc", "property": "surface energy and band edges", "of": {"face": "(1 0 -1 0)", "termination": "InAs, with InAs at 1.24 Å beneath it as cut"}, "method": {"name": "r²SCAN+rVV10 on a slab, with HSE06 for the band edges that are marked so", "program": "dft", "known_error": "In our tests on ten faces, ionisation energies were on average 0.4 eV off in HSE06 and 0.8 in r²SCAN, and up to 1.1 and 1.7 too low (MgO), and seven faces' affinities 0.3 and 0.4 eV off on average, and up to 0.9 and 1.2; the surface energy is untested."}, "notes": ["The cut breaks 6.6 In–As (2.63 Å) bonds per nm², for the two new faces together.", "The slab is bare and stoichiometric. A learned potential (PET-OMat) chose its cut and starting positions, from which r²SCAN+rVV10 relaxed it, with its middle held. A reconstruction may have been missed."], "caution": "The crystal's structure or ground state is in some doubt; see the notes after the results.", "structure": {"cell": {"a": 4.291, "c": 7.054}, "sites": [["In", "2b", "1/3", "2/3", 0], ["As", "2b", "1/3", "2/3", 0.3742]], "relaxed_in": "r²SCAN+rVV10", "starting_structure": "a calculated one from the Open Quantum Materials Database", "slab": {"atoms": 24, "thickness_A": 22.3, "surface_cell": {"a": 4.29, "b": 7.05, "gamma": 90.0}}}, "values": {"surface_energy_J_per_m2": 0.61, "ionisation_energy_eV": 5.06, "electron_affinity_eV": 4.88, "ionisation_energy_hse06_eV": 5.19, "electron_affinity_hse06_eV": 4.72, "gap_at_face_eV": 0.18, "tensile_surface_stress_averaged_over_directions_N_per_m": 0.5, "outer_atoms_move_out_from_slab_middle_A": {"In": -0.56, "As": 0.3}}, "measured": ["Measured on InAs (F-43m): electron affinity 4.9 eV (300 K).", "Measured on InAs (F-43m): ionisation energy 5.3 eV (photoemission threshold).", "Measured on InAs (F-43m): ionisation energy 5.31 eV (photothreshold).", "Measured on InAs (F-43m): ionisation energy 5.42 eV.", "Measured on InAs (F-43m): surface energy 0.43 J/m² (single crystal, (110) face, indentation)."], "ground_state": {"method": "r²SCAN+rVV10", "program": "dft", "energy_above_hull_meV_per_atom": 7, "magnetic_order": "none"}, "notes_on_the_results": {"notes": ["The remaining notes are on the crystal's structure and ground state.", "The crystal lies 7 meV per atom above another structure of this formula, a measured one (COD 1537448) in space group F-43m.", "In r²SCAN+rVV10, a gap as narrow as this crystal's is often half the real one, or less."]}, "run_times": {"this_property": ["The learned potential PET-OMat, screening and relaxations of candidate slabs, 3 runs (at most 128 atoms): from 36 s (1 face) to 2.3 min (12 faces) on 16 vCPUs, summing to 3.7 min.", "r²SCAN+rVV10 relaxation in a fixed cell, 6 runs (cell with vacuum): from 44 s (16 atoms, 24 k-points, 4 steps) to 12 min (48 atoms, 8 k-points, 5 steps) on 16 vCPUs, summing to 30 min.", "r²SCAN+rVV10 single point, 6 runs: from 9 s (4 atoms, 280 k-points) to 96 s (16 atoms, 28 k-points, cell with vacuum) on 4 vCPUs, summing to 4.2 min.", "r²SCAN+rVV10 single point, 6 runs (cell with vacuum): from 34 s (32 atoms, 6 k-points) to 3.3 min (48 atoms, 12 k-points) on 16 vCPUs, summing to 9.8 min.", "r²SCAN+rVV10 single point with band energies, 3 runs (cell with vacuum): from 68 s (24 atoms, 28 k-points, bands at 26 k-points) to 4.9 min (48 atoms, 12 k-points, bands at 14 k-points) on 16 vCPUs (AMD EPYC), summing to 8.3 min.", "r²SCAN+rVV10 single point with band energies (4 atoms, 196 k-points, bands at 1 k-point): 7 s on 4 vCPUs (Intel Xeon).", "HSE06 single point, 4 runs: from 15 s (4 atoms, 196 k-points) to 83 min (32 atoms, 6 k-points, cell with vacuum) on 16 vCPUs, summing to 95 min.", "HSE06 single point with band energies (4 atoms, 196 k-points, bands at 3 k-points): 19 s on 16 vCPUs (AMD EPYC).", "Together these used 40 vCPU-hours.", "These runs were for 3 cuts of its faces together."]}}